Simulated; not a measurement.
{"formula": "Mg4ZnSe5", "space_group": "R3m", "property": "point defect", "of": {"defect": "Se on Zn's site"}, "method": {"name": "r²SCAN+rVV10 supercell at one k-point, searched from several starting structures in PBEsol, corrected for its size, and set against HSE06's band edges", "program": "VASP 6.6.1, with our DFT code for the band edges and the permittivity, and pydefect 0.10.1 for the correction", "known_error": "This sort of defect wasn't checked systematically, but donors' levels deeper than 0.1 eV were 0.4 eV from measured ones on average, and anion vacancies' 0.6 eV; formation energies were 0.5 eV off for Schottky and Frenkel pairs, nearly all in halides, and a like calculation of neutral oxygen vacancies was 0.8 eV off."}, "notes": ["Charges from +4 to −2 were calculated, in a supercell of 70 atoms whose images lie 11.0 Å apart. There, at one mean-value k-point, away from Γ, VASP relaxed 29 defect structures with PBEsol, and then, with r²SCAN+rVV10, the best at each charge that the defect held. A relaxation stops, often at its first step in the second functional, once it is predicted to gain under 4 meV more in the first or 8 meV in the second, and that gain is counted. One that runs out of steps may have up to 50 meV left. The size correction (after Kumagai and Oba) uses a static permittivity of 7.0 to 7.3 by axis.", "The remaining notes are on the crystal's structure and ground state.", "The gap in r²SCAN+rVV10 is typically 20 to 30% too narrow, by our tests."], "caution": "Some of these results are doubtful; see the notes after them.", "structure": {"cell": {"a": 4.146, "c": 50.966}, "sites": [["Mg", "3a", 0, 0, 0], ["Mg", "3a", 0, 0, 0.1979], ["Mg", "3a", 0, 0, 0.4011], ["Mg", "3a", 0, 0, 0.5989], ["Zn", "3a", 0, 0, 0.7994], ["Se", "3a", 0, 0, 0.1475], ["Se", "3a", 0, 0, 0.3508], ["Se", "3a", 0, 0, 0.5486], ["Se", "3a", 0, 0, 0.7514], ["Se", "3a", 0, 0, 0.9497]], "relaxed_in": "r²SCAN+rVV10", "starting_structure": "a calculated one from the Alexandria database"}, "values": {"host_band_gap_eV": 3.05, "stable_charges": [2, 1, 0, -1, -2], "transition_levels": [{"charges": "+2/+1", "above_valence_band_eV": 0.31, "below_conduction_band_eV": 2.74}, {"charges": "+1/0", "above_valence_band_eV": 0.84, "below_conduction_band_eV": 2.21}, {"charges": "0/-1", "above_valence_band_eV": 2.12, "below_conduction_band_eV": 0.93}, {"charges": "-1/-2", "above_valence_band_eV": 2.44, "below_conduction_band_eV": 0.61}], "formation_energy_with_fermi_level_at_valence_band_top_eV": {"+2": 0.31, "+1": 0.62, "0": 1.46, "-1": 3.58, "-2": 6.03}, "formation_energy_with_fermi_level_in_mid_gap_eV": 1.46, "growth_for_these_energies": {"favours_the_defect": "most", "chemical_potentials_from_elements_at_0_K_eV": {"Se": -0.07, "Zn": -1.59}, "in_equilibrium_with": ["the phases into which the crystal would decompose, in its place", "solid MgSe from the Materials Project", "solid ZnSe from the Materials Project", "solid MgSe₂ from the Materials Project"]}, "opposite_growth": {"chemical_potentials_from_elements_at_0_K_eV": {"Se": -1.66, "Zn": 0.0}, "in_equilibrium_with": ["the phases into which the crystal would decompose, in its place", "elemental Zn", "solid ZnSe from the Materials Project"], "adds_to_formation_energy_eV": 3.18}, "unpaired_electrons": {"+2": 0, "+1": 1, "0": 0, "-1": 1, "-2": 0}, "capture_of_a_carrier": {"charge_before": -1, "captures": "hole", "zero_phonon_line_eV": 2.12, "relaxation_energy_eV": 1.08, "mean_phonon_energy_meV": 15, "huang_rhys_factor": 71.7, "classical_barrier_to_nonradiative_capture_eV": 0.25, "emission_peak_if_radiative_eV": 1.04, "emission_width_at_300_K_eV": 0.56}}, "ground_state": {"method": "r²SCAN+rVV10", "program": "our DFT code", "energy_above_hull_meV_per_atom": 30, "magnetic_order": "none"}, "notes_on_the_results": {"notes": ["Aligned by the mean electrostatic potential, HSE06's valence-band top lies 0.35 eV below r²SCAN+rVV10's, and its conduction-band bottom 0.17 eV above r²SCAN+rVV10's, whose gap is 2.53 eV with the supercell's settings. Unless it is said below, a deep level stays put while those edges move, so its depth changes by that edge's shift.", "At a charge of +2, it has 4 Se at 2.48 to 2.67 Å, where Zn had 4 Se at 2.45 to 2.51 Å. At a charge of +1, with one unpaired electron and 76% of the atoms' spin on two Se, it has 3 Se at 2.50 to 2.63 Å, where Zn had 4 Se at 2.45 to 2.51 Å (of which 1 Se is now 3.16 Å away), and lies 0.5 Å off the site. At a charge of 0, it has 3 Se at 2.53 to 2.61 Å, where Zn had 4 Se at 2.45 to 2.51 Å (of which 1 Se is now 3.49 Å away), and lies 0.9 Å off the site. At a charge of −1, with one unpaired electron and 55% of the atoms' spin on one Se, it has 2 Se at 2.55 to 2.66 Å and 1 Mg at 3.01 Å, where Zn had 4 Se at 2.45 to 2.51 Å (of which 2 Se are now 3.20 to 3.48 Å away), and lies 1.2 Å off the site. At a charge of −2, it has 2 Se at 2.59 to 2.66 Å and 2 Mg at 2.78 to 2.98 Å, where Zn had 4 Se at 2.45 to 2.51 Å (of which 2 Se are now 3.55 to 3.61 Å away), and lies 1.5 Å off the site.", "These energies put the crystal 30 meV per atom above its competing phases of other formulas, which is within the functional's error, so it is taken as level with them, which narrows the chemical potentials' range or fixes them.", "At a charge of −1 the defect can capture a hole from the valence-band top, which frees 2.12 eV. The atoms then move, by 12.3 amu^½ Å in mass-weighted distance, and give 1.08 eV to phonons, so the emission peaks at 1.04 eV. Of that relaxation, 0.11 eV is the correction for the cell's size, mostly for the ions' polarisation beyond it. The motion and its forces are only those within the cell. By the forces that set off that motion, the phonons' mean energy is 15 meV, and so the Huang–Rhys factor is 72. That makes the band 0.30 eV wide at half its height in the cold, and 0.56 eV at 300 K. The two states' parabolas cross 0.25 eV up, which is the classical barrier to capture without light. Any error in HSE06's gap passes into these energies. Stiff modes rule the phonons' mean energy, so the Huang–Rhys factor is a lower bound. In our tests in GaN, this method's emission peaks were 0.15 to 0.9 eV too low.", "With the Fermi level less than 0.04 eV below the conduction-band bottom its energy is below zero, so it would form until it had pushed the Fermi level back.", "The level (+2/+1) lies inside r²SCAN's own valence band, and would leave the gap if it moved with that edge to HSE06's. Only the nearest neighbours are listed, so longer bonds may be left out. HSE06 often makes so wide a gap too narrow, by a few tenths of an eV or, in the widest, by over 2 eV, so levels may lie further from one edge or both than is given, and one just inside the true gap may be missed. The edges' error also passes into the formation energies of charged states, and of those with a shallow or localised carrier."]}, "run_times": {"this_property": ["Our DFT code, r²SCAN single point, 2 runs (10 atoms): 6 s (49 k-points) and 10 s (196 k-points) on 4 vCPUs (AMD EPYC 9R45).", "Our DFT code, r²SCAN single point with band energies, 3 runs (10 atoms): from 6 s (49 k-points, bands at 3 k-points) to 13 s (49 k-points, bands at 28 k-points) on 4 vCPUs, summing to 28 s.", "Our DFT code, HSE06 single point (10 atoms, 49 k-points): 31 s on 16 vCPUs (Intel Xeon).", "Our DFT code, r²SCAN DFPT Γ-point phonons, permittivity and Born charges with their ground state (10 atoms, 100 k-points, further k-points of its own for the field's response): 3.6 min on 4 vCPUs (Intel Xeon).", "pydefect, finite-size charge corrections, 28 runs: 2 to 3 s each on 4 vCPUs, summing to 67 s.", "Its runs, timed or not, include those on the perfect crystal, and any on an element, but not those behind its hull of competing phases."]}}